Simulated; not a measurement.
{"formula": "RbNaB2Cl8", "space_group": "R-3m", "property": "electric field gradients and quadrupole couplings", "method": {"name": "r²SCAN+rVV10", "program": "dft", "known_error": "In our tests on 74 crystals, 83 quadrupole couplings of various elements lay typically 10% from the measured ones, and within 25% four times in five, though small ones can be far off."}, "notes": ["The gradients are for atoms at rest. Vzz is the tensor's principal value of largest size. A coupling is the size of eQVzz/h, for the isotope's tabulated quadrupole moment Q (Stone, IAEA, INDC(NDS)-0833, 2021). A site's number counts its element's sites in the structure's order.", "The remaining notes are on the crystal's structure and ground state.", "The gap of a halide in r²SCAN+rVV10 is typically 25 to 35% too narrow, by our tests."], "caution": "The crystal's structure or ground state is in some doubt; see the notes after the results.", "values": {"sites": {"Rb": {"Vzz_1e21_V_per_m2": 0.78, "asymmetry": 0.0, "isotope": "87Rb", "quadrupole_coupling_size_MHz": 2.52, "highest_NQR_line_MHz": 1.26}, "Na": {"Vzz_1e21_V_per_m2": -0.45, "asymmetry": 0.0, "isotope": "23Na", "quadrupole_coupling_size_MHz": 1.12, "highest_NQR_line_MHz": 0.56}, "B": {"Vzz_1e21_V_per_m2": -0.189, "asymmetry": 0.0, "isotope": "11B", "quadrupole_coupling_size_MHz": 0.186, "highest_NQR_line_MHz": 0.093}, "Cl1": {"Vzz_1e21_V_per_m2": 22.8, "asymmetry": 0.0, "Vzz_axis": "along c (towards a neighbouring B)", "isotope": "35Cl", "quadrupole_coupling_size_MHz": 45.1, "highest_NQR_line_MHz": 22.6}, "Cl2": {"Vzz_1e21_V_per_m2": 21.2, "asymmetry": 0.06, "Vzz_axis": "towards a neighbouring B", "isotope": "35Cl", "quadrupole_coupling_size_MHz": 41.8, "highest_NQR_line_MHz": 20.9}}}, "structure": {"cell": {"a": 6.45, "c": 23.567}, "sites": [["Rb", "3a", 0, 0, 0], ["Na", "3b", 0, 0, 0.5], ["B", "6c", 0, 0, 0.2301], ["Cl", "6c", 0, 0, 0.1524], ["Cl", "18h", 0.1564, 0.8436, 0.258]], "relaxed_in": "r²SCAN+rVV10", "starting_structure": "a calculated one, made by putting other elements into a structure from the Materials Project or the Crystallography Open Database and relaxing it with the learned potential PET-OMat"}, "ground_state": {"method": "r²SCAN+rVV10", "program": "dft", "energy_above_hull_meV_per_atom": 12, "magnetic_order": "none"}, "notes_on_the_results": {"notes": ["By Löwdin's projections, Cl1's p orbital along the axis of Vzz holds 1.49 electrons, and the two across it 1.92 each on average; Cl2's p orbital along the axis of Vzz holds 1.50 electrons, and the two across it 1.92 each on average. These counts move charge from anions to cations, so they compare only between sites with like neighbours, and to about 0.03 electron. In our tests such counts followed large changes of a gradient, but not always those of about 10%.", "The remaining notes are on the crystal's structure and ground state.", "The crystal lies 12 meV per atom above another structure of this formula, one from Alexandria in space group R-3."]}, "run_times": {"this_property": ["r²SCAN+rVV10 single point with electric field gradients (12 atoms, 196 k-points): 19 s on 4 vCPUs (Intel Xeon).", "r²SCAN+rVV10 single point (12 atoms, 196 k-points): 38 s on 4 vCPUs (Intel Xeon).", "Together these used 3.8 vCPU-minutes."]}}